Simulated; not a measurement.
{"formula": "NaV3O7", "space_group": "C2", "property": "band gap", "method": {"name": "HSE06, without phonons or spin–orbit coupling", "program": "dft", "known_error": "In our tests on seven magnetic oxides of Ti or V, HSE06's gap was 0.9 to 2.2 eV wider than the measured one."}, "notes": ["The least direct gap is taken within one spin.", "HSE06 can hold up moments and open a false gap in a compound that is really a metal, as many with one d electron or a mixed valence are.", "Coordinates of k are in the reciprocal axes of the conventional cell.", "The remaining notes are on the crystal's structure and ground state.", "r²SCAN+U can choose the wrong magnetic order, or give one to a crystal that really has none."], "values": {"band_gap_eV": 2.19, "gap_type": "indirect", "valence_top_at": "zone-boundary point k = (0, 1, 0)", "conduction_bottom_at": "Γ", "least_direct_gap_eV": 2.36, "least_direct_gap_at": "Γ", "sizes_of_the_largest_moments_within_atomic_spheres_μB": {"V": 1.49}}, "structure": {"cell": {"a": 7.155, "b": 8.337, "c": 4.782, "beta": 102.83}, "sites": [["Na", "2a", 0, 0, 0], ["V", "2a", 0, 0.6146, 0], ["V", "4c", 0.2089, 0.2675, 0.4163], ["O", "2b", 0, 0.1784, 0.5], ["O", "4c", 0.1216, 0.7867, 0.2746], ["O", "4c", 0.1474, 0.4449, 0.2537], ["O", "4c", 0.2197, 0.6376, 0.8127]], "relaxed_in": "r²SCAN+U (U = 1 eV on V)", "starting_structure": "a calculated one from the Open Quantum Materials Database"}, "ground_state": {"method": "r²SCAN+U", "program": "dft", "energy_above_hull_meV_per_atom": 9, "band_gap_eV": 0.94, "magnetic_order": "ferromagnetic"}, "notes_on_the_results": {"notes": ["Both edges belong to the majority spin."]}, "run_times": {"this_property": ["HSE06 single point with band energies (11 atoms, 54 k-points, bands at 8 k-points, spin-polarised): 52 s on 16 vCPUs (AMD EPYC)."]}}